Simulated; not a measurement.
{"molecule": "BMe2(OH)", "what": "The cross section and rate for the ionisation of hydroxydimethylborane by electrons, with its polarisability, in the gas", "formula": "C2H7BO", "ligands": {"Me": "methyl", "OH": "hydroxo"}, "about": "Each species is calculated as one molecule in vacuum, in its lowest form found. Molecules are chosen to fill series, and some have never been made.", "series": ["The ions of MMe2(OH), in the gas", "The ions of B(OH)X2, in the gas", "The ions of BMe2X, in the gas", "The ions of BMeₙ(OH), in the gas", "The ions of BMe₃₋ₙ(OH)ₙ, in the gas"], "method": {"structure": "The lowest form found of the neutral, a singlet, from starts that the learned potential OrbMol-v2 proposed. It was relaxed in ωB97X-D3(BJ), in PySCF.", "cross_section": "The binary-encounter-Bethe (BEB) model of Kim and Rudd (Phys. Rev. A 50, 3954), a formula with no fitted constant, on the binding and kinetic energies of Hartree–Fock orbitals from PySCF 2.15.1. Those are in def2-TZVP. The level with the largest share (99%) of the orbital that ωB97X-D3(BJ)'s ion lacks is moved to ωB97M-V's vertical ionisation energy, as is any that lies above that, and the others keep Hartree–Fock's energies, which are often too deep. The rates depend strongly on those levels, so they're rougher than the peak. It's the total over all the ions that a collision gives, but leaves out excitation followed by autoionisation. Orbitals of like energies are listed together.", "on_G₀W₀'s_levels": "The same sum, on ωB97X-D3(BJ)'s orbitals in that basis, with their binding energies from PySCF's G₀W₀ (density-fitted, by analytic continuation), and with no level moved. Each estimates a band of the photoelectron spectrum, without spin–orbit coupling, though beyond about 20 eV a real band often breaks up into satellites. Levels that DFT puts deeper than 40 eV only keep DFT's energies, and are marked so. A level's make-up is Löwdin's, in the free atoms' orbitals.", "dipole_and_polarisability": "ωB97M-V without its VV10 term, in PySCF, with all electrons in x2c-TZVPPall and diffuse functions. The polarisability is the electronic part alone, from the dipole in small static fields."}, "checks_against_measurements": ["On 13 measured peak cross sections of main-group molecules (etchants, CO2 and halides of Si, Ga, Ge and Sn), BEB on Hartree–Fock's levels is off by a mean of 1.54 Å² (20.6%), and it misses the limits that were set beforehand (20% in values, 50% in their differences, and 85% of those with the right sign). Its mean signed error is -9.8%, and its largest is 3.71 Å². Its differences between related molecules are 38% off, and 10 of the 11 that are clearly not zero have the right sign. On those 13, BEB on G₀W₀'s levels is off by 22.7%, and misses the limits too. On 7 more (alcohols, oxides of nitrogen and C2H2), which are too few to judge, the two are off by 12.5% and 20.6%, or 16.1% and 19.5% with a rough value for SiMe4.", "The rates, and the cross sections away from the peak, aren't checked.", "On 240 measured photoelectron bands up to 20 eV, of 50 small closed-shell molecules with no metal (matched in order), G₀W₀ is off by a mean of 0.24 eV (1.6%) and at most 1.0 eV, which passes the limit of 3% that was set beforehand. On 58 measured first bands of closed shells, many with heavy atoms, G₀W₀ is off by a mean of 0.15 eV (1.3%) and at most 0.5 eV, which passes the limit of 3% that was set beforehand. Radicals' aren't checked.", "On 16 measured polarisabilities (of hydrides, halides, three metallocenes and OsO4), ωB97M-V is off by a mean of 0.31 Å³ (3.6%), which passes the limit of 6% that was set beforehand, as do its trends. It had no case like this one, so this counts as unchecked."], "vertical_ionisation_energy_eV": {"ωB97M-V": 10.83, "PBE0-D3(BJ)": 10.62, "r²SCAN-D4": 10.42, "B2GP-PLYP-D3(BJ)": 10.85, "CCSD(T)": 11.02}, "Hartree–Fock_orbitals_[binding_eV,kinetic_eV,electrons]": [[11.9, 37.7, 2, "moved to the ionisation energy"], [13.8, 37.4, 2], [13.9, 48.6, 2], [14.2, 30.4, 2], [14.4, 27.3, 2], [15.6, 28.9, 4], [16.8, 48.5, 2], [20.0, 50.1, 2], [25.1, 33.9, 2], [26.1, 33.5, 2], [36.9, 72.1, 2], [207.0, 296.6, 2], [304.5, 435.8, 4], [559.5, 794.4, 2]], "BEB_cross_section_Å²": {"12 eV": 0.115, "15 eV": 0.607, "20 eV": 2.58, "30 eV": 5.7, "50 eV": 8.45, "70 eV": 9.16, "100 eV": 9.07, "200 eV": 7.34, "500 eV": 4.37, "1000 eV": 2.66}, "its_peak": {"eV": 80, "Å²": 9.22}, "BEB_rate_coefficient_for_Maxwellian_electrons_m³_per_s": {"kT = 2 eV": {"value": 1e-16, "with_the_methods'_highest_and_lowest_ionisation_energies": [9.4e-17, 1.2e-16]}, "kT = 3 eV": {"value": 1.1e-15, "with_the_methods'_highest_and_lowest_ionisation_energies": [1e-15, 1.2e-15]}, "kT = 5 eV": {"value": 8.9e-15, "with_the_methods'_highest_and_lowest_ionisation_energies": [8.7e-15, 9.3e-15]}, "kT = 10 eV": {"value": 5.5e-14, "with_the_methods'_highest_and_lowest_ionisation_energies": [5.4e-14, 5.6e-14]}}, "on_G₀W₀'s_levels": {"G₀W₀_levels_[binding_eV,kinetic_eV,electrons,make-up]": [[11.2, 40.8, 2, "54% C 2p"], [12.8, 52.9, 2, "74% O 2p"], [12.9, 41.0, 2, "44% C 2p, 27% O 2p"], [13.6, 31.8, 2, "53% C 2p, 36% H 1s"], [13.8, 27.0, 2, "58% C 2p, 38% H 1s"], [14.8, 28.1, 4, "51% C 2p, 26% H 1s"], [15.3, 43.6, 2, "37% O 2p, 32% C 2p"], [18.7, 51.0, 2, "63% O 2p"], [22.3, 34.8, 2, "49% C 2s, 34% H 1s"], [23.1, 34.3, 2, "49% C 2s, 33% H 1s"], [32.0, 72.7, 2, "68% O 2s"], [186.5, 296.1, 2, "99% B 1s", "DFT's"], [278.6, 435.4, 4, "99% C 1s", "DFT's"], [523.2, 793.8, 2, "100% O 1s", "DFT's"]], "BEB_cross_section_Å²": {"12 eV": 0.0717, "15 eV": 0.784, "20 eV": 3.08, "30 eV": 6.48, "50 eV": 9.37, "70 eV": 10.1, "100 eV": 9.89, "200 eV": 7.95, "500 eV": 4.7, "1000 eV": 2.86}, "its_peak": {"eV": 78, "Å²": 10.1}, "BEB_rate_coefficient_for_Maxwellian_electrons_m³_per_s": {"kT = 2 eV": 1.1e-16, "kT = 3 eV": 1.3e-15, "kT = 5 eV": 1e-14, "kT = 10 eV": 6.3e-14}, "agreement": "Its first level, at 11.17 eV, is 3% above ωB97M-V's vertical ionisation energy. Its peak is 10% above that on Hartree–Fock's levels, and its rate at kT = 3 eV is 18% above theirs."}, "in_ωB97M-V": {"dipole_moment_D": 1.39, "mean_polarisability_Å³": 6.72}, "atoms_in_ωB97X-D3(BJ)_Å": "B 0.000 0.000 0.000; C 0.697 -0.935 -1.060; H 0.013 -1.706 -1.428; H 1.525 -1.470 -0.580; H 1.102 -0.383 -1.910; C -0.894 -0.582 1.169; H -1.158 0.145 1.943; H -1.828 -0.971 0.748; H -0.405 -1.434 1.653; O 0.198 1.349 -0.134; H -0.234 1.861 0.556", "run_times": ["ωB97X-D3(BJ) relaxations of a neutral species, with its vibrations, and its single points in four functionals and with spin–orbit coupling, and its ions at that structure, its Hartree–Fock orbitals and its dipole in small fields, in PySCF (11 atoms): 706 s on 4 vCPUs (AMD EPYC).", "ωB97X-D3(BJ) single points of a neutral and its cation, with the neutral's Hartree–Fock orbitals and G0W0 levels, in PySCF (11 atoms): 21 s on 4 vCPUs (AMD EPYC)."]}